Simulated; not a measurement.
{"formula": "Y4SnSb3", "space_group": "Pm-3m", "property": "plasma frequency and Fermi velocity", "method": {"name": "r²SCAN+rVV10", "program": "The DFT code and BoltzTraP2 26.3.1", "known_error": "In our tests on 28 metals, its plasma frequencies missed the measured ones by 13% in the median and were mostly too high, most of all in the magnets Fe and FeSn, at 1.7 and 2.6 times the measured."}, "notes": ["BoltzTraP2 interpolated the bands from 44 irreducible k-points. The sums over the Fermi surface are at 300 K, without spin–orbit coupling. The plasma frequency is Drude's, unscreened. All electrons are taken to have one mean free path λ, which isn't calculated. Correlations that make electrons heavier are left out."], "structure": {"cell": {"a": 6.187}, "sites": [["Y", "1a", 0, 0, 0], ["Y", "3c", 0, 0.5, 0.5], ["Sn", "1b", 0.5, 0.5, 0.5], ["Sb", "3d", 0.5, 0, 0]], "relaxed_in": "r²SCAN+rVV10", "starting_structure": "a calculated one from the Alexandria database"}, "values": {"plasma_frequency_eV": 3.17, "rms_fermi_velocity_1e5_m_per_s": 6.41, "resistivity_times_mean_free_path_1e-16_ohm_m2": 31.9}, "ground_state": {"method": "r²SCAN+rVV10", "program": "dft", "energy_above_hull_meV_per_atom": 65, "magnetic_order": "none"}, "notes_on_the_results": {"notes": ["On their own k-mesh, these sums have 0.28 states per eV and atom at the Fermi level."]}, "run_times": {"this_property": ["r²SCAN+rVV10 single point with band energies, 2 runs (8 atoms, 256 k-points): 8 s (bands at 28 k-points) and 11 s (bands at 44 k-points) on 4 vCPUs (AMD EPYC).", "r²SCAN+rVV10 single point with band energies (8 atoms, 256 k-points, bands at 320 k-points): 11 s on 16 vCPUs (Intel Xeon).", "BoltzTraP2, band interpolation and Boltzmann transport, 2 runs (8 atoms, 7 bands): 2 s (44 irreducible k-points) and 3 s (28 irreducible k-points) on 4 vCPUs (AMD EPYC).", "Together these used 4.5 vCPU-minutes."]}}